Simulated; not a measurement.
{"formula": "Sr2La2CuMnO8", "space_group": "C2/m", "property": "orbital make-up of the electronic states", "method": {"name": "r²SCAN+U (U = 3 eV on Cu and 1.7 eV on Mn), with Löwdin's projections of the states", "program": "our DFT code", "known_error": "In our tests on eleven compounds of Cr to Ni, VASP's U, which acts on other orbitals than our DFT code's, gave the d states 1 to 9 points more of the valence edge, in one made the lowest empty state another band's, and moved the d states' centre up by up to 0.4 eV and the anion's p down by up to 0.6 in the five where those were compared, while another choice of orbitals often changes a share by 10 to 60% of itself."}, "notes": ["Our DFT code projects the states on free atoms' orbitals, made orthogonal by Löwdin's method, and our own script averages over energy, so counts and shares are approximate.", "A shell's centre is the mean energy of the middle 80% of its filled states, over all its element's atoms, and its marks are the means around their 10% and 90% points. Its count includes its share of the bonds, so a formally empty shell has one too.", "What a shell has below the lowest energy that is counted, as in the 2s bands of N, O and F, is left out, so its count can be short.", "Energies are from the valence-band top, and states are counted down to −12 eV. A shell may have gaps between its marks, so its centre is a mean and needn't be a level. Weight in a distant band can pull a mark far out, and the centre too.", "The U lowers the filled states of the shell that it acts on and raises the empty ones, so these figures depend on its size.", "The shares of the highest filled and the lowest empty state are means over any states that are degenerate with them. Those within 0.3 eV can differ, since a flatter band nearby can outweigh that state.", "The rest of the states lies in shells that aren't named, such as most elements' outer s, or in no orbital, as between the atoms. Most metals' empty p shells aren't projected on, so their neighbours' counts and shares take in part of that weight.", "The empty d shell of Sr is projected on for the shares, and not for the counts.", "The d shells of Sr and La are wide enough to take in part of the neighbours' states, so their weight in the filled states can be too high.", "The f shell of La is empty in the free atom, so its count is mixed in from other states, and its weight in the filled states depends much on the projection.", "The remaining notes are on the crystal's structure and ground state.", "In our tests on ten oxides and oxychlorides of divalent Cu, the gap in r²SCAN with a U missed measured ones by 0.4 eV on average, and was from 1.0 too narrow to 0.4 too wide.", "r²SCAN+U can choose the wrong magnetic order, or give one to a crystal that really has none.", "Where Cu is beyond divalent, the gap and the moments can be false: r²SCAN with a U gave both to LaCuO₃, whose films are paramagnetic metals (Wang et al., arXiv:2504.07369, 2025)."], "caution": "The crystal's structure or ground state is in some doubt; see the notes after the results.", "structure": {"cell": {"a": 13.447, "b": 3.785, "c": 15.249, "beta": 106.96}, "sites": [["Sr", "4i", 0.3531, 0, 0.2167], ["Sr", "4i", 0.3572, 0, 0.9635], ["La", "4i", 0.3606, 0, 0.4641], ["La", "4i", 0.3648, 0, 0.7113], ["Cu", "4i", 0.0062, 0, 0.6277], ["Mn", "4i", 0.0045, 0, 0.8767], ["O", "2a", 0, 0, 0], ["O", "2c", 0, 0, 0.5], ["O", "4i", 0.0033, 0, 0.7552], ["O", "4i", 0.1516, 0, 0.1683], ["O", "4i", 0.1562, 0, 0.9156], ["O", "4i", 0.1805, 0, 0.4199], ["O", "4i", 0.187, 0, 0.6655], ["O", "4i", 0.501, 0, 0.8755], ["O", "4i", 0.4989, 0, 0.3746]], "relaxed_in": "r²SCAN+U (U = 3 eV on Cu and 1.7 eV on Mn)", "starting_structure": "a calculated one from the Alexandria database"}, "values": {"filled_shells": {"La 5d": {"electrons_per_atom": 1.2, "centre_eV": -2.88, "lower_mark_eV": -5.0, "upper_mark_eV": -1.6}, "La 4f": {"electrons_per_atom": 0.2, "centre_eV": -2.02, "lower_mark_eV": -4.1, "upper_mark_eV": -1.0}, "Cu 3d": {"electrons_per_atom": 9.2, "centre_eV": -3.68, "lower_mark_eV": -5.7, "upper_mark_eV": -1.2}, "Mn 3d": {"electrons_per_atom": 4.8, "centre_eV": -4.75, "lower_mark_eV": -6.2, "upper_mark_eV": -1.8}, "O 2p": {"electrons_per_atom": 5.0, "centre_eV": -2.68, "lower_mark_eV": -5.3, "upper_mark_eV": -1.2}}, "shares_within_0.3_eV_of_the_valence_band_top_percent": {"O 2p": 61, "Cu 3d": 28, "La 5d": 3, "Mn 3d": 1, "La 4f": 1, "the rest": 5}, "shares_within_0.3_eV_of_the_conduction_band_bottom_percent": {"Mn 3d": 66, "O 2p": 22, "Sr 4d": 1, "Cu 3d": 1, "the rest": 10}, "shares_of_the_highest_filled_state_percent": {"O 2p": 63, "Cu 3d": 27, "La 5d": 2, "La 4f": 1, "Mn 3d": 1, "the rest": 5}, "shares_of_the_lowest_empty_state_percent": {"Mn 3d": 70, "O 2p": 18, "Sr 4d": 1, "Cu 3d": 1, "the rest": 10}}, "ground_state": {"method": "r²SCAN+U", "program": "our DFT code", "energy_above_hull_meV_per_atom": 7, "magnetic_order": "antiferromagnetic"}, "notes_on_the_results": {"notes": ["The remaining notes are on the crystal's structure and ground state.", "The electrons with a U may settle in several states, and this is the lowest that a search found in this cell."]}, "run_times": {"this_property": ["Our DFT code, r²SCAN+U single point with density of states, 2 runs (56 atoms, 60 k-points, 288-point k-mesh for the density of states, spin-polarised): 13 to 14 min each on 16 vCPUs (AMD EPYC).", "Of these, the runs added for the analysis of the shells (methods run: r²SCAN+U) used 3.9 vCPU-hours.", "Of these, the runs added for the analysis of the band edges (methods run: r²SCAN+U) used 3.6 vCPU-hours.", "A calculation may also rest on runs that weren't added for it."]}}